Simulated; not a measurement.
{"material": "amorphous Sb₃₆Ge₃₁Se₃₃", "family": "selector and phase-change alloys", "design": {"base": "Sb", "second": "Ge", "second_percent": 31, "third": "Se", "third_percent": 33, "fourth": null, "fourth_percent": 0}, "nominal_atomic_percent": {"Ge": 31.0, "Sb": 36.0, "Se": 33.0}, "method": "One cell of this glass, which learned potentials quenched from the melt and DFT then relaxed. One cell's values scatter about the glass's. The melts were cooled under a load, which was chosen to bring six trial glasses near their measured densities. So fast a quench leaves more disorder than a real glass has, and the composition may really crystallise or unmix. VASP then calculated the cells in r²SCAN+rVV10 at one k-point, without spin. A cell counts as relaxed if no force is over 0.15 eV/Å. A learned potential proposes how the ions follow a strain or a field, and directions in which it slides are pinned. That can leave one cell's modulus a fifth too high. The moduli are Voigt's averages, an upper bound. Neighbours are counted within 0.4 Å of the sum of their covalent radii but not across four-membered rings, and their means are over the atoms. The mean bond length averages each kind of bond's median. The formation energy is from the elements' crystals and molecules, whose runs had their own cutoff and k-meshes, with no correction. The electrons' responses are plain r²SCAN's. The spectrum is of independent electrons on a finer mesh, with the empty bands raised by HSE06's shift. Tauc's line is fitted where α is 100,000 to 400,000 per cm. The index is at 1550 nm, from that spectrum alone. The index leaves out the defects' absorption, below the Tauc gap or under 0.25 eV in r²SCAN. A nearly gapless cell's index can be a fifth from the others'.", "check_against_measurements": {"summary": "Against measurements on chalcogenide films and glasses, this method's mean error, and its root-mean-square error in a change, were: density 3% low and 4% (32 cases, and 1 with no value); Young's modulus 14% low and 20% (32 cases); index 7% high and 11% (18 cases); dielectric constant κ 4% high and 24% (8 cases, and 2 with no value); Tauc gap 22% low and 29% (27 cases). Over amorphous materials of all sorts, they were 1% high and 2% for 50 bond lengths, and 1% high and 13% for 53 coordination numbers. Between like materials the Tauc gap did no better than predicting no change. There were too few cases to judge dielectric constant κ. No formation energy or thermal conductivity was compared.", "properties": {"density": {"bar": "met", "least_change_taken_as_resolved": "10%"}, "Young's modulus": {"bar": "missed, with an error in a change of 20%, against a bar of 13% and 44% for predicting no change", "least_change_taken_as_resolved": "22%"}, "refractive index": {"bar": "missed, with an error in a change of 11%, against a bar of 3.5% and 22% for predicting no change", "least_change_taken_as_resolved": "13%"}, "mean bond length": {"bar": "missed, with an error in a change of 2.7% among films, against a bar of 2% and 22% for predicting no change", "least_change_taken_as_resolved": "4%"}, "mean coordination number": {"bar": "missed, with an error in a change of 13% (15% among films), against a bar of 10% and 69% for predicting no change", "least_change_taken_as_resolved": "17%"}}, "failed": {"Tauc gap, between like materials": "an error in a change of 29%, against a bar of 9% and 24% for predicting no change"}}, "atoms_in_the_cell": {"Ge": 31, "Sb": 36, "Se": 33}, "density_g_per_cm3": 5.266, "youngs_modulus_gpa": 31.554, "mean_coordination": 3.02, "mean_bond_length_angstrom": 2.611, "formation_energy_ev_per_atom": -0.029, "refractive_index": 4.332, "tauc_gap_ev": 0.385, "bulk_modulus_gpa": 21.374, "shear_modulus_gpa": 12.582, "hse06_gap_between_levels_at_gamma_ev": 0.318, "failures": ["It gave no response to a field. Its gap in r²SCAN is under 0.25 eV, which is too narrow for a finite field."], "structure_from_the_learned_potential": {"cubic_cell_side_angstrom": 14.238, "positions_angstrom": {"Ge": [[7.242, 4.975, 7.476], [11.001, 4.843, 12.683], [9.652, 14.129, 4.842], [6.603, 8.165, 7.748], [6.023, 6.418, 10.827], [12.843, 1.142, 5.07], [8.163, 11.275, 14.053], [6.596, 12.805, 2.717], [11.912, 11.341, 5.674], [0.79, 10.209, 0.167], [5.268, 4.407, 11.971], [9.211, 8.528, 10.517], [8.444, 6.155, 10.613], [2.657, 7.958, 2.316], [9.711, 13.223, 0.73], [8.739, 13.479, 11.427], [0.503, 6.524, 8.451], [0.193, 3.929, 11.282], [9.533, 3.233, 3.447], [2.772, 13.187, 13.218], [0.515, 8.842, 5.614], [8.548, 5.336, 12.926], [10.633, 12.026, 10.629], [8.972, 9.147, 12.976], [1.97, 5.396, 4.87], [4.69, 10.972, 6.503], [11.018, 6.081, 1.663], [4.032, 4.056, 4.732], [11.869, 0.959, 12.059], [12.019, 3.235, 11.103], [1.532, 9.744, 3.607]], "Sb": [[11.761, 11.3, 13.109], [11.873, 11.621, 2.926], [8.558, 3.69, 9.498], [14.107, 10.925, 7.136], [6.417, 13.044, 6.656], [12.412, 5.42, 3.892], [11.52, 9.176, 9.188], [7.06, 9.956, 9.719], [0.545, 2.418, 0.869], [4.553, 0.675, 14.1], [13.542, 9.39, 2.198], [2.161, 2.581, 12.733], [7.249, 7.455, 14.097], [6.841, 8.583, 2.581], [8.846, 11.91, 8.403], [7.152, 2.268, 4.25], [2.351, 7.327, 6.705], [3.274, 11.694, 4.36], [12.294, 7.882, 5.337], [0.213, 6.417, 12.384], [5.807, 10.828, 1.075], [6.526, 4.963, 4.908], [5.254, 0.605, 10.79], [1.374, 2.259, 7.27], [11.087, 1.131, 2.896], [2.87, 1.102, 2.147], [1.354, 13.117, 5.881], [8.193, 11.861, 4.655], [13.511, 14.212, 13.979], [5.017, 6.135, 8.432], [2.317, 12.099, 9.667], [11.121, 8.587, 0.226], [12.086, 6.589, 7.914], [5.409, 8.548, 12.192], [9.977, 9.857, 6.806], [4.94, 14.19, 4.267]], "Se": [[3.581, 11.432, 11.82], [8.572, 6.966, 7.092], [11.984, 13.922, 10.039], [11.417, 13.606, 6.451], [14.148, 13.677, 3.814], [6.878, 12.357, 12.286], [10.465, 4.445, 5.299], [3.791, 14.04, 8.722], [14.023, 10.373, 12.252], [1.24, 7.718, 10.373], [1.836, 12.236, 0.945], [1.356, 4.324, 9.153], [0.322, 3.679, 5.393], [2.534, 8.56, 14.228], [4.718, 3.035, 10.067], [0.885, 14.019, 11.935], [11.902, 6.925, 11.844], [3.828, 2.391, 6.47], [3.494, 10.103, 8.423], [5.762, 9.017, 5.658], [8.936, 4.87, 1.806], [7.662, 0.539, 9.728], [3.353, 4.853, 13.315], [12.325, 4.458, 0.372], [9.957, 9.803, 2.311], [9.64, 0.824, 13.077], [7.106, 3.421, 13.157], [11.096, 3.35, 8.909], [8.546, 1.469, 6.291], [1.29, 5.976, 2.634], [7.707, 0.237, 1.444], [4.261, 3.282, 2.465], [4.775, 6.939, 2.589]]}}, "structure_relaxed_by_dft": {"cubic_cell_side_angstrom": 14.283, "positions_angstrom": {"Ge": [[7.244, 4.867, 7.547], [10.973, 4.907, 12.749], [9.758, 14.148, 4.809], [6.446, 8.111, 7.865], [5.99, 6.331, 10.746], [12.973, 1.082, 5.066], [8.247, 11.373, 14.176], [6.655, 12.879, 2.794], [12.021, 11.355, 5.641], [0.774, 10.217, 0.147], [5.279, 4.367, 12.013], [9.158, 8.641, 10.529], [8.433, 6.217, 10.543], [2.694, 8.0, 2.301], [9.821, 13.327, 0.758], [8.787, 13.506, 11.43], [0.485, 6.478, 8.538], [0.153, 3.84, 11.407], [9.62, 3.287, 3.429], [2.755, 13.227, 13.319], [0.522, 8.818, 5.638], [8.512, 5.368, 12.881], [10.721, 12.091, 10.644], [9.076, 9.286, 12.99], [2.03, 5.441, 4.916], [4.679, 11.014, 6.457], [10.96, 6.244, 1.651], [4.056, 4.051, 4.793], [11.908, 1.014, 12.174], [11.994, 3.28, 11.185], [1.596, 9.751, 3.651]], "Sb": [[11.864, 11.451, 13.145], [11.982, 11.67, 2.909], [8.541, 3.639, 9.67], [14.228, 10.965, 7.097], [6.542, 13.02, 6.689], [12.431, 5.506, 3.859], [11.483, 9.204, 9.145], [6.917, 9.988, 9.838], [0.615, 2.532, 0.848], [4.528, 0.665, 14.245], [13.636, 9.422, 2.246], [2.292, 2.499, 12.781], [7.297, 7.589, 13.969], [6.87, 8.581, 2.412], [9.047, 12.046, 8.397], [7.22, 2.252, 4.143], [2.338, 7.336, 6.792], [3.315, 11.743, 4.229], [12.316, 7.877, 5.413], [0.145, 6.369, 12.459], [5.828, 10.957, 1.078], [6.575, 4.919, 4.96], [5.196, 0.461, 10.85], [1.251, 2.243, 7.203], [11.223, 1.206, 2.909], [2.811, 1.148, 2.23], [1.413, 13.118, 5.813], [8.295, 11.85, 4.629], [13.561, 0.089, 14.124], [4.913, 5.909, 8.405], [2.307, 12.152, 9.677], [11.223, 8.746, 0.159], [12.105, 6.588, 7.975], [5.321, 8.518, 12.038], [10.002, 9.94, 6.745], [5.06, 14.277, 4.451]], "Se": [[3.661, 11.595, 11.818], [8.481, 6.959, 7.279], [12.115, 13.995, 10.168], [11.528, 13.658, 6.437], [14.203, 13.651, 3.746], [6.953, 12.384, 12.363], [10.527, 4.494, 5.295], [3.799, 14.074, 8.688], [14.077, 10.415, 12.259], [1.262, 7.642, 10.474], [1.833, 12.218, 0.984], [1.242, 4.237, 9.218], [0.331, 3.771, 5.339], [2.523, 8.571, 14.252], [4.67, 2.935, 10.172], [0.851, 14.076, 12.049], [11.9, 6.978, 11.823], [3.769, 2.411, 6.524], [3.42, 10.146, 8.381], [5.785, 9.023, 5.716], [8.924, 4.95, 1.851], [7.581, 0.457, 9.744], [3.399, 4.818, 13.407], [12.295, 4.557, 0.392], [10.017, 9.866, 2.273], [9.658, 0.814, 13.106], [7.11, 3.435, 13.251], [11.042, 3.291, 8.992], [8.602, 1.465, 6.226], [1.295, 6.047, 2.703], [7.808, 0.252, 1.51], [4.292, 3.289, 2.517], [4.797, 6.955, 2.547]]}}, "run_times": ["melt and quench on a learned NEP in LAMMPS, and an anneal on PET-MAD-S 1.6, 6 runs (100 atoms): 1,100 to 1,967 s each on 4 vCPUs (AMD EPYC).", "r²SCAN+rVV10 relaxation in VASP, 6 runs (100 atoms): 570 to 1,295 s each on 16 vCPUs (AMD EPYC, Intel Xeon).", "r²SCAN response to a field in VASP, 2 runs (100 atoms): 2,264 to 4,000 s each on 16 vCPUs (AMD EPYC, Intel Xeon).", "r²SCAN+rVV10 elastic constants in VASP, 6 runs (100 atoms): 574 to 1,342 s each on 16 vCPUs (AMD EPYC, Intel Xeon).", "HSE06 levels in VASP, 4 runs (100 atoms): 155 to 228 s each on 16 vCPUs (AMD EPYC).", "r²SCAN optical spectrum in VASP, 4 runs (100 atoms): 380 to 701 s each on 16 vCPUs (AMD EPYC, Intel Xeon).", "r²SCAN+rVV10 force constants in VASP (100 atoms): 498 s on 16 vCPUs (AMD EPYC).", "r²SCAN response to a field in VASP, with no result, 2 runs: 80 to 81 s each on 16 vCPUs (AMD EPYC, Intel Xeon)."]}